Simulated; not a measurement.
{"formula": "Tb5Au2Sb", "space_group": "I4/mcm", "property": "electric field gradients and quadrupole couplings", "method": {"name": "r²SCAN", "program": "our DFT code", "known_error": "These runs use's own PAW data, which differ from the ground state's."}, "notes": ["The gradients are for atoms at rest. Vzz is the tensor's principal value of largest size. A coupling is the size of eQVzz/h, for the isotope's tabulated quadrupole moment Q (Stone, IAEA, INDC(NDS)-0833, 2021). A site's number counts its element's sites in the structure's order.", "Spin–orbit coupling is left out, which can move the gradients at and beside Au and Sb. In our tests it moved some heavy elements' by next to nothing, and Bi's in Bi₂Se₃ by over half.", "In our tests on five metals of lanthanides with 4f in the core, each relaxed in both codes, our DFT code's and VASP's gradients at atoms other than the lanthanide and Pt differed by up to a quarter, and small ones and their asymmetries by more.", "Any hyperfine field from the 4f moments of Tb is left out.", "The remaining notes are on the crystal's structure and ground state.", "Tb is calculated as trivalent, with its 4f electrons held in the core, so their moment and levels are left out. Its PAW file is pslibrary's, regenerated with an added f projector that was set by agreement with VASP.", "The ground state's values with spin–orbit coupling are our DFT code's without it, plus the changes that VASP finds in r²SCAN, since our DFT code can't add it with our PAW files that hold 4f electrons in the core."], "caution": "Some of these results are doubtful; see the notes after them.", "values": {"sites": {"Tb1": {"Vzz_1e21_V_per_m2": null}, "Tb2": {"Vzz_1e21_V_per_m2": null}, "Au": {"Vzz_1e21_V_per_m2": -15.0, "asymmetry": 0.81, "Vzz_axis": "at right angles to c", "isotope": "197Au", "quadrupole_coupling_size_MHz": 198, "highest_NQR_line_MHz": 110}, "Sb": {"Vzz_1e21_V_per_m2": -5.65, "asymmetry": 0.0, "isotope": "121Sb", "quadrupole_coupling_size_MHz": 74.2, "highest_NQR_line_MHz": 22.3}}}, "structure": {"cell": {"a": 8.084, "c": 13.001}, "sites": [["Tb", "4c", 0, 0, 0], ["Tb", "16l", 0.1556, 0.6556, 0.1421], ["Au", "8h", 0.3633, 0.8633, 0], ["Sb", "4a", 0, 0, 0.25]], "relaxed_in": "r²SCAN", "starting_structure": "a calculated one from the Materials Project"}, "ground_state": {"method": "r²SCAN", "program": "our DFT code", "energy_above_hull_meV_per_atom": null, "magnetic_order_without_4f_moments": "none"}, "notes_on_the_results": {"notes": ["In 10²¹ V/m², Vzz comes out as +15.1 (asymmetry 0.00) at Tb1 and −5.34 (asymmetry 0.21) at Tb2. That isn't given as a value, since the 4f electrons are frozen as a round shell, which leaves out their own gradient.", "By Löwdin's projections in our DFT code, Au's d orbitals hold 9.50 electrons, and dxy + dx²−y² − (dxz + dyz)/2 − dz² is +0.02, with z along the axis of Vzz. These counts move charge from anions to cations, so they compare only between sites with like neighbours, and to about 0.03 electron. A positive imbalance makes Vzz more positive, but uneven p orbitals, which aren't counted, often outweigh it.", "The gradient at Au is less sure than the known error says. Those of linear gold(I) were 11 to 38% too small, and those of square-planar gold(III) up to 1.9 mm/s off, most of all where the measured one is near zero.", "At Sb, a coarser mesh of k-points may change the gradient by up to a quarter, or by 0.04 × 10²¹ V/m² where it is small.", "Where the asymmetry is near 1, Vzz's sign and axis say little.", "The remaining notes are on the crystal's structure and ground state.", "We don't give the energy above the hull, which is in doubt."]}, "run_times": {"this_property": ["Our DFT code, r²SCAN single point with electric field gradients (16 atoms, 432 k-points): 69 s on 4 vCPUs (Intel Xeon).", "Our DFT code, r²SCAN single point with electric field gradients on a coarser k-mesh as a check (16 atoms, 200 k-points): 93 s on 4 vCPUs (Intel Xeon).", "Our DFT code, r²SCAN single point (16 atoms, 200 k-points): 36 s on 4 vCPUs (AMD EPYC).", "Together these used 13 vCPU-minutes."]}}